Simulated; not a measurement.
{"formula": "TmPO4", "space_group": "I4_1/amd", "property": "the elastic constants, and the bulk, shear and Young's moduli", "method": {"name": "small strains, starting from the crystal as relaxed in r²SCAN+rVV10", "program": "our DFT code", "run_in": "r²SCAN+rVV10", "as_run": ["Our DFT code strained the relaxed crystal, in r²SCAN+rVV10."], "in_general": "The cell is strained slightly along each independent direction, its atoms are relaxed, and the elastic constants are read from the stresses, in the ground state's own method and magnetic order. The moduli are Hill's means for a dense polycrystal at 0 K. They say how a perfect crystal gives at first, and nothing of when it yields or breaks. Our DFT code, VASP or ABINIT gives the forces and stresses, and our own scripts fit the constants to them. Outside our DFT code they also relax the atoms, and they correct VASP's stress for its cutoff.", "caveats": ["Our PAW files hold the 4f electrons of Tm in the core, as those of a trivalent ion, so its 4f moments and levels are left out unless a method treats that shell by name."]}, "notes": ["Our DFT code strained the relaxed crystal, in r²SCAN+rVV10."], "caution": "Some of these results are doubtful; see the notes after them.", "structure": {"origin_choice": 2, "cell": {"a": 6.775, "c": 5.94}, "sites": [["Tm", "4a", 0, 0.75, 0.125], ["P", "4b", 0, 0.25, 0.375], ["O", "16h", 0, 0.0729, 0.2128]], "relaxed_in": "r²SCAN+rVV10", "starting_structure": "a measured one from the Crystallography Open Database"}, "values": {"bulk_modulus_in_GPa": 171, "shear_modulus_in_GPa": 77, "Young's_modulus_in_GPa": 202}, "notes_on_the_results": {"notes": ["Elastic constants in GPa (atoms relaxed under strains of about 1%, x along a and y in the plane of a and b): C₁₁ = 327, C₁₂ = 36.2, C₁₃ = 110, C₃₃ = 409, C₄₄ = 89.5, C₆₆ = 22.3.", "A polycrystal, by Hill's mean: bulk modulus 171 GPa, shear modulus 77.3 GPa, Young's modulus 202 GPa, Poisson's ratio 0.30. The crystal is so anisotropic that the mean is only a rough guide, since Reuss's and Voigt's bounds put the shear modulus between 60.7 and 94.0 GPa."]}, "run_times": {"this_calculation": ["Our DFT code, r²SCAN+rVV10 relaxation in a fixed cell for the elastic constants, 4 runs (12 atoms, 5×5×5 k-mesh): from 8 s to 15 s (both of those: 4 steps) on 16 vCPUs, summing to 45 s."]}}